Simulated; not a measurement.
{"formula": "BaNb2O6", "space_group": "C222_1", "property": "core-level binding energy in X-ray photoemission", "of": {"line": "Ba 3d5/2"}, "method": {"name": "HSE06 without the valence electrons' spin–orbit coupling, with a core electron taken out of one atom in a supercell of 108 atoms, and the valence electrons relaxed (ΔSCF)", "program": "dft", "known_error": "In our tests without moments, this calculation in HSE06 put 15 measured lines of elements past Ti too low by 0.4 to 2.8 eV, and in our runs it put the 3d lines of Ba and Cs about 5 eV below estimates that add r²SCAN's shift to the metal's measured line, so only differences between one element's crystals should be set against measurements."}, "notes": ["The hole leaves the supercell charged. The DFT code adds 0.37 eV for its periodic images, with the electrons' permittivity of 4.7 to 5.1 that it gives in r²SCAN.", "Counted from the valence band's top, an energy tells as much of that top as of the atom's charge, and a spectrum that is counted from the Fermi level would lie higher.", "The sites of Ba are numbered as the structure lists them, and a value without a site is the mean over its atoms.", "The energies are the calculation's own, with no measured line to set their scale. In the supercell, the DFT code's search for a lower state of the electrons was off. Satellites, vibrations and surfaces are left out.", "The remaining notes are on the crystal's structure and ground state.", "A real form can lie above another if it is made at high pressure or temperature. DFT can also misrank two forms, as r²SCAN puts rutile above anatase, and hcp Co above bcc.", "In a wide-gap oxide of Ti, V, Nb, Ta, Mo or W, the gap in r²SCAN is typically 0 to 15% below the measured edge of absorption, by our tests."], "structure": {"cell": {"a": 7.821, "b": 12.28, "c": 10.34}, "sites": [["Ba", "4b", 0, 0.0735, 0.25], ["Ba", "4b", 0, 0.6304, 0.25], ["Nb", "8c", 0.2284, 0.3617, 0.0722], ["Nb", "8c", 0.2318, 0.1431, 0.9228], ["O", "4a", 0.1979, 0, 0], ["O", "4a", 0.8089, 0, 0], ["O", "8c", -0.0003, 0.3799, 0.4649], ["O", "8c", -0.0021, 0.1589, 0.6146], ["O", "8c", 0.2197, 0.201, 0.3914], ["O", "8c", 0.2147, 0.4189, 0.25], ["O", "8c", 0.2191, 0.2035, 0.1078]], "relaxed_in": "r²SCAN", "starting_structure": "a measured one from the Crystallography Open Database"}, "values": {"binding_energy_from_the_valence_band_top_eV": 773.17, "binding_energy_from_the_valence_band_top_by_site_eV": {"Ba1": 773.14, "Ba2": 773.21}, "counted_from": "the valence band's top"}, "ground_state": {"method": "r²SCAN", "program": "dft", "energy_above_hull_meV_per_atom": 7, "magnetic_order": "none"}, "notes_on_the_results": {"notes": ["The same calculation in plain r²SCAN gives a mean of 776.80 eV. Part of that difference is the core's own, and alike in all of the element's crystals.", "The remaining notes are on the crystal's structure and ground state.", "The crystal lies 7 meV per atom above another structure of this formula, a measured one (COD 1534920) in space group P2_1/c."]}, "run_times": {"this_property": ["HSE06 single point (36 atoms, 12 k-points): 53 s on 16 vCPUs (AMD EPYC).", "r²SCAN DFPT permittivity and Born charges with their ground state (36 atoms, 24 k-points, further k-points of its own for the field's response): 58 s on 16 vCPUs (AMD EPYC).", "pydefect, image-charge correction: 2 s on 4 vCPUs (Intel Xeon).", "HSE06 ΔSCF core-level binding energy from a ground state and a spin-polarised core-hole run, 2 runs (108 atoms, 4 k-points): 29 min each on 32 vCPUs (Intel Xeon).", "r²SCAN single point (36 atoms, 12 k-points): 16 s on 4 vCPUs (AMD EPYC).", "r²SCAN ΔSCF core-level binding energy from a ground state and a spin-polarised core-hole run, 2 runs (108 atoms, 4 k-points): 2.0 to 2.4 min each on 16 vCPUs (AMD EPYC).", "Together these used 33 vCPU-hours."]}}